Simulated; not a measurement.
{"material": "amorphous Sn₂₉In₂₈Zn₂₅Ga₁₈ oxide", "nominal_atomic_percent": {"Ga": 7.14, "In": 11.11, "O": 60.32, "Sn": 11.51, "Zn": 9.92}, "how_its_cells_were_made": "The learned potential PET-MAD-S 1.6 cooled 6 melts of about 99 atoms (starting temperature 3500 to 4100 K) at 78 to 90 K/ps, with its pressure corrected to DFT's, to 45% of their starting temperature, and then to 300 K in a few ps. VASP, in r²SCAN+rVV10 without spin, then relaxed each glass's atoms and volume at 0 K. Springs kept the hot anions from pairing. So fast a quench leaves more disorder than a real glass has, and the composition may really crystallise or unmix.", "cell": "Number 3 of 6. One cell's values scatter about the glass's.", "atoms_in_the_cell": {"Ga": 7, "In": 11, "O": 59, "Sn": 11, "Zn": 10}, "structure": {"method": "A learned potential's quench, last relaxed in r²SCAN+rVV10 by our DFT code.", "cubic_cell_side_angstrom": 10.743, "positions_angstrom": {"Ga": [[7.08, 2.38, 6.73], [9.62, 4.07, 5.57], [3.48, 7.68, 8.71], [8.99, 3.09, 1.25], [2.5, 9.46, 6.44], [9.02, 9.53, 5.81], [2.97, 1.08, 2.42]], "In": [[7.72, 10.14, 8.45], [1.49, 4.35, 7.6], [4.63, 4.55, 8.28], [4.51, 1.12, 7.79], [3.69, 4.45, 3.29], [10.04, 0.54, 0.16], [9.4, 3.24, 8.8], [7.57, 8.25, 0.18], [6.21, 2.23, 2.43], [6.23, 4.97, 5.04], [1.76, 2.73, 10.29]], "O": [[1.3, 0.02, 5.98], [10.2, 3.14, 3.94], [10.2, 7.97, 6.03], [8.91, 4.66, 7.35], [7.13, 0.55, 4.07], [4.71, 0.79, 3.0], [7.15, 6.49, 6.44], [3.71, 7.62, 1.99], [8.53, 2.24, 10.39], [0.7, 9.73, 10.67], [3.78, 8.69, 10.2], [4.5, 7.43, 7.26], [7.83, 3.35, 5.31], [0.18, 1.58, 9.06], [5.42, 3.5, 3.79], [7.25, 9.66, 6.46], [3.25, 5.97, 9.41], [5.71, 2.86, 0.45], [4.61, 6.18, 4.11], [1.17, 6.99, 0.45], [5.93, 0.27, 9.05], [4.49, 4.69, 6.27], [10.05, 4.77, 1.58], [0.09, 2.34, 1.13], [6.04, 2.9, 8.2], [8.23, 1.58, 2.18], [2.7, 0.56, 8.52], [9.84, 6.94, 8.88], [8.58, 8.8, 4.15], [9.27, 7.29, 1.06], [0.63, 8.17, 3.32], [8.47, 5.04, 10.07], [1.67, 5.91, 6.4], [6.13, 5.5, 9.28], [2.13, 10.42, 3.13], [0.41, 4.36, 9.43], [5.6, 1.55, 6.02], [4.15, 10.23, 6.33], [9.98, 10.27, 2.15], [1.73, 5.36, 3.55], [5.42, 8.74, 4.41], [9.76, 9.96, 7.64], [8.55, 1.6, 7.55], [9.82, 5.68, 4.63], [4.5, 5.07, 1.36], [1.98, 8.64, 8.05], [9.72, 0.45, 5.15], [7.57, 4.15, 1.9], [7.21, 6.37, 3.67], [2.97, 3.25, 8.56], [0.12, 3.02, 6.66], [8.36, 10.14, 10.46], [2.77, 1.09, 0.55], [6.47, 6.72, 1.08], [6.65, 9.14, 1.9], [2.02, 4.33, 0.96], [7.28, 8.02, 8.88], [2.44, 2.7, 3.14], [2.47, 8.06, 5.17]], "Sn": [[2.96, 6.17, 0.68], [10.31, 5.93, 10.57], [10.65, 0.97, 7.06], [5.36, 10.71, 4.78], [8.11, 10.14, 2.76], [6.33, 4.82, 0.43], [0.81, 3.78, 2.59], [7.94, 6.17, 8.34], [2.51, 10.18, 10.09], [0.76, 6.84, 4.81], [5.62, 7.47, 2.83]], "Zn": [[2.62, 8.57, 3.22], [3.6, 6.46, 5.83], [8.59, 5.9, 2.41], [0.12, 8.5, 1.46], [6.0, 8.19, 6.42], [8.47, 7.06, 5.06], [8.75, 1.86, 4.14], [0.07, 8.25, 7.92], [6.64, 1.82, 9.89], [0.43, 10.32, 3.98]]}}, "density": {"method": "The volume that VASP's r²SCAN+rVV10 gave after the learned potential's quench.", "known_error": "It was 4% from the measured density (root mean square) in 45 oxide glasses and dense films.", "g_per_cm3": 6.23}, "thermal_conductivity": {"method": "Calculated by the harmonic theory of Allen and Feldman, in r²SCAN+rVV10 without spin, by our plane-wave PAW DFT code. That relaxed the cell's atoms again at its volume, to 0.003 eV/Å, and found its force constants by perturbation theory, at 500 eV and Γ. They were interpolated to 4×4×4 wavevectors, with the long-ranged forces of the Born charges. A mode's diffusivity sums its couplings to the others by the heat flux, and we gave that sum's delta function a Gaussian's standard deviation of 1 meV, which is four spacings of the lower half of the modes. The modes have Bose–Einstein statistics, and the structure is frozen at every temperature. Anharmonicity, the long free paths of sound waves, any electrons' heat and a film's interfaces are left out.", "known_error": "It usually reads low, and it failed its check on films. For about 55 bulk oxide glasses at room temperature, it gave a median 0.8 of the measured value, and 0.65 to 1.1 for eight in ten. About a quarter of those were measured as diffusivities, which we multiplied by our own heat capacities. For 19 oxide and nitride films the median was 0.8 too, but that range was 0.5 to 1.6, and it predicted the changes between one laboratory's films no better than assuming none. In–Zn and In–Ga–Zn oxides read 0.45 to 0.75, and no oxide of Hf or Zr could be checked. Other temperatures are nearly unchecked, and the cold values can be much lower still, as Si₃N₄'s was at 100 K.", "at_300_k_w_per_m_k": 0.804, "along_x_y_and_z_at_300_k_w_per_m_k": [0.789, 0.793, 0.832], "by_temperature_w_per_m_k": {"100 K": 0.453, "150 K": 0.596, "200 K": 0.693, "250 K": 0.759, "300 K": 0.804, "400 K": 0.859, "500 K": 0.889, "600 K": 0.906}}, "dielectric_response": {"method": "Perturbation theory in r²SCAN+rVV10 by our DFT code, on a shifted 2×2×2 mesh, with the ions' part from the harmonic modes at Γ. One soft mode can dominate that part in a cell.", "known_error": "These weren't themselves checked against measurements. In 356 oxide cells both constants were a median 2% above those of a method in VASP, whose static constant erred by about 25% against measured oxides. That one was 1.6 to 1.8 times too high for five of nine films with much La or Zr, and only 0.4 to 0.6 of the four highest measured constants, those of Nb₂O₅, SrTa₂O₆, LaLuO₃ and a bismuth borate.", "electronic_dielectric_constant": 4.22, "static_dielectric_constant": 15.5, "mean_born_charges_e": {"Ga": 2.94, "In": 3.24, "O": -2.07, "Sn": 4.03, "Zn": 2.18}}, "run_times": ["r²SCAN+rVV10 relaxation, perturbation theory with a field and Allen–Feldman sums in our DFT code (98 atoms): 829 s on 16 vCPUs (AMD EPYC)."]}